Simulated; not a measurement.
{"formula": "Nb3Ge", "space_group": "Pm-3n", "property": "sound speeds, the Debye temperature, and rough estimates of the thermal conductivity", "method": {"name": "Christoffel's equation for sound, starting from the crystal as relaxed in optB86b-vdW", "program": "VASP 6.6.1", "run_in": "optB86b-vdW", "by_quantity": ["Debye temperature, longitudinal speed of sound, transverse speed of sound: optB86b-vdW, from the elastic constants"], "in_general": "The elastic constants, from strained cells in the ground state's own method, give the speeds and the Debye temperature. Cahill's model gives the conductivity of a glass, and Slack's formula a rough one for the crystal, with no scattering calculated and the anharmonicity guessed from Poisson's ratio. In our test on 51 measured crystals, with r²SCAN's elastic constants, Slack's was typically off by a factor of 2.6, either way. The ground state's own program gives the stresses. Our own scripts fit the elastic constants to them, and apply the published formulas."}, "values": {"longitudinal_sound_speed_of_a_polycrystal_in_km/s": 5.54, "shear_sound_speed_of_a_polycrystal_in_km/s": 2.68, "Debye_mean_of_the_sound_speeds_in_km/s": 3.01, "highest_sound_speed_in_any_direction_in_km/s": 5.6, "lowest_sound_speed_in_any_direction_in_km/s": 2.62, "acoustic_impedance_of_a_polycrystal_in_MRayl": 47.9, "Debye_temperature_from_the_elastic_constants_in_K": 349, "least_lattice_thermal_conductivity_at_300_K_by_Cahill's_model_in_W/(m_K)": 0.82, "lattice_thermal_conductivity_at_300_K_by_Slack's_formula_in_W/(m_K)": null}, "structure": {"cell": {"a": 5.131}, "sites": [["Nb", "6c", 0.25, 0, 0.5], ["Ge", "2a", 0, 0, 0]], "relaxed_in": "optB86b-vdW", "starting_structure": "a calculated one from the Materials Project"}, "notes_on_the_results": {"notes": ["Sound, from the elastic constants by VASP's optB86b-vdW: in a polycrystal 5.54 km/s lengthwise and 2.68 in shear, from a bulk modulus of 183 GPa, a shear modulus of 61.9 GPa and a density of 8.64 g/cm³. Its acoustic impedance is 47.9 MRayl.", "The three waves' speeds in km/s are 5.60, 2.62 and 2.62 along a. Over all directions they range from 2.62 to 5.60.", "Debye temperature: 349 K, from a mean speed of 3.01 km/s, which is over the single crystal's directions and weights the slowest waves most.", "Cahill's model gives 0.82 W/(m K) at 300 K for the conductivity that its lattice would have as a glass, which is roughly the least that it could have.", "In optB86b-vdW it is a metal, whose electrons carry and scatter heat, so Slack's estimate is left out."]}, "run_times": {"this_calculation": ["The learned potential PET-OMat, finite-difference Hessian to precondition DFT's relaxation, 2 runs (8 atoms): 9 s each on 4 vCPUs (AMD EPYC).", "VASP, optB86b-vdW relaxation in a fixed cell for the elastic constants, 2 runs (8 atoms, 13×13×13 k-mesh): 42 min (7 steps) and 58 min (8 steps) on 16 vCPUs (AMD EPYC).", "Together these used 27 vCPU-hours."]}}